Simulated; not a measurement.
{"formula": "Ca2Pd4ZnSb3", "space_group": "P-4m2", "property": "optical response and colour of a metal", "method": {"name": "r²SCAN", "program": "dft", "known_error": "In our tests on 21 metals, its reflectance near 633 nm missed the measured one by 4 percentage points in the median, but by 19 to 28 in copper, TiN and AuAl₂, and in an earlier test by 38 in VN."}, "notes": ["The spectrum is that of independent particles, without local fields or spin–orbit coupling. The free electrons' damping isn't calculated, but taken as 0.1 eV. The transitions between bands are smeared by 0.1 eV, and their lifetimes, which would smooth peaks and dips, are left out.", "A reflectance is a flat surface's at normal incidence, and the colour is that of its mirror reflection in daylight. They and ε are means over polarisations. The film is free-standing and has that mean ε, and the sunlight is AM1.5G. The sphere is far smaller than the wavelength, and a value for a range is a mean over photon energy. The dip is the lowest clear local minimum from 390 to 750 nm, and its place is only rough.", "The lowest plasmon is taken as the first energy at which ε₁ rises through zero with an ε₂ under 2, or under 5 if that zero is sharp. The strongest peak of energy loss can lie far higher. Over 8 eV ε₁ often grazes zero, so the plasmon can be many eV wide, and another zero could have counted. Its energy hasn't been tested against measurement."], "values": {"unscreened_plasma_energy_of_free_electrons_eV": 4.31, "least_unscreened_plasma_energy_over_polarisations_eV": 3.67, "polarisation_of_plasmon_and_onset": "across c", "lowest_plasmon_eV": 13.35, "interband_onset_eV": null, "reflectance_percent": {"450 nm": 40, "550 nm": 52, "633 nm": 58, "650 nm": 59}, "permittivity_at_633_nm": {"ε1": -6.6, "ε2": 9.8}, "dip_in_reflectance": {"wavelength_nm": 420, "reflectance_percent": 30}, "interband_ε2": {"0.5 eV": 72, "0.75 eV": 36, "1 eV": 22, "1.25 eV": 19, "1.5 eV": 19, "2 eV": 9.1, "3 eV": 6.2, "5 eV": 6.1}, "plasmonic_quality_−ε1/ε2_at_633_nm": 0.67, "colour_CIELAB": {"L*": 78, "a*": -2, "b*": 13, "C*": 13}, "sunlight_absorbed_by_an_opaque_piece_percent": 40, "daylight_through_a_10_nm_film_percent": 45, "width_of_hyperbolic_range_eV": 0.0, "absorption_of_a_small_sphere_in_water_um2_per_um3": {"400 to 700 nm": 30, "700 to 1350 nm": 7.0}, "mean_interband_ε2_from_800_to_2500_nm": 29}, "structure": {"cell": {"a": 4.458, "c": 10.775}, "sites": [["Ca", "2g", 0, 0.5, 0.2458], ["Pd", "1a", 0, 0, 0], ["Pd", "1b", 0.5, 0.5, 0], ["Pd", "2g", 0, 0.5, 0.6247], ["Zn", "1c", 0.5, 0.5, 0.5], ["Sb", "1d", 0, 0, 0.5], ["Sb", "2g", 0, 0.5, 0.8642]], "relaxed_in": "r²SCAN", "starting_structure": "a calculated one from the Alexandria database"}, "ground_state": {"method": "r²SCAN", "program": "dft", "energy_above_hull_meV_per_atom": 50, "magnetic_order": "none"}, "notes_on_the_results": {"notes": ["The free electrons' plasma energy is 4.31 eV (4.6 across c and 3.7 along c). The plasmon is given for light polarised across c, where the crystal conducts best. That polarisation's ε₁ first rises through zero at 2.26 eV, but with an ε₂ of 9.2 that is too damped to count as a plasmon. The lowest zero that is sharp, or has little loss, is the plasmon at 13.35 eV. By axis, the lowest plasmons are: none under 8 eV (a zero at 2.26 eV is too damped) across c and 2.85 eV along c.", "Up to 8 eV, the mean ε₂ of the transitions between bands has a local peak of 7.6 at 3.6 eV. For light polarised across c, the ε₂ of the transitions between bands is already over 1 at 0.3 eV, the lowest energy that is looked at, so no onset is given. A clear window, in which it stays under 1 just above the plasmon, is looked for only where the plasmon lies under 5 eV.", "At 633 nm, by axis, ε is −2.5 + 10i across c and −15 + 9.2i along c. Depending on the polarisation, it reflects 48% across c and 78% along c, a contrast of 29 points by the unrounded values.", "Between 0.5 and 5 eV, a small sphere of it in water absorbs with its most prominent peak at 2.65 eV, where its cross-section for each volume is 53 μm² per μm³ and ε is −2.9 + 2.8i for the polarisation that absorbs most. The sphere's plasmon needs ε₁ near −3.5 and a small ε₂.", "From 5.06 eV to 5.86 eV, ε₁ is negative for one polarisation and positive for another, and that is the widest of several such stretches. But to count as hyperbolic it has to be larger in size than ε₂ in both, and no such range is 0.05 eV wide. Within that stretch it comes nearest at 5.46 eV, where ε is 0.73 + 5.7i across c and −0.91 + 4.9i along c."]}, "run_times": {"this_property": ["r²SCAN single point with independent-particle optics (10 atoms, 294 k-points, 147-point k-mesh for the optics, 168 bands, k·p interpolation between the k-points): 1.9 min on 4 vCPUs (AMD EPYC)."]}}